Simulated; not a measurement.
{"formula": "Ag2Se", "space_group": "Pnma", "property": "band gap under pressure", "method": {"name": "r²SCAN, from cells of slightly less and more volume with the shape and atoms relaxed, at 0 K", "program": "dft", "known_error": "In our tests of r²SCAN on nine mostly stiff crystals without moments, the gap's dE/d ln V was on average 1.0 eV from the measured one and its dE/dP 7 meV per GPa, though a soft crystal's error per GPa can be many times that."}, "notes": ["The remaining notes are on the crystal's structure and ground state.", "r²SCAN puts Cu's and Ag's filled d levels too high, so such a compound's gap is typically 0.6 to 1.1 eV too narrow, and can close."], "values": {"gap_slope_with_pressure_meV_per_GPa": null, "gap_slope_with_log_volume_eV": null, "least_direct_gap_slope_with_log_volume_eV": null, "hydrostatic_bulk_modulus_GPa": 61.8}, "structure": {"cell": {"a": 7.163, "b": 4.887, "c": 6.993}, "sites": [["Ag", "4c", 0.0763, 0.25, 0.2012], ["Ag", "4c", 0.3899, 0.25, 0.9292], ["Se", "4c", 0.2823, 0.25, 0.5307]], "relaxed_in": "r²SCAN", "starting_structure": "a calculated one from the Open Quantum Materials Database"}, "ground_state": {"method": "r²SCAN", "program": "dft", "energy_above_hull_meV_per_atom": 9, "band_gap_eV": 0.08, "magnetic_order": "none"}, "notes_on_the_results": {"notes": ["With 1% less and more volume (steps of 0.01 in ln V), and the shape and atoms relaxed, the pressure changes by +0.66 and −0.58 GPa, which is a bulk modulus of 61.8 GPa. Each 1% of volume changes a by 0.45%, b by 0.17% and c by 0.38%.", "The r²SCAN gap falls under 0.05 eV, which counts as none, when squeezed, so no slope is given. From the squeezed cell to the stretched one, the conduction bands begin 0.040, 0.084 and 0.143 eV above the top of the valence bands.", "The remaining notes are on the crystal's structure and ground state.", "The crystal lies 9 meV per atom above another structure of this formula, a measured one (COD 2230972) in space group P2_12_12_1."]}, "run_times": {"this_property": ["r²SCAN relaxation in a fixed cell, 8 runs (12 atoms, 160 k-points): from 11 s (1 step) to 22 s (4 steps) on 16 vCPUs (AMD EPYC), summing to 2.2 min.", "r²SCAN single point with band energies, 3 runs (12 atoms, bands at 119 k-points): from 12 s (120 k-points) to 13 s (90 k-points) on 16 vCPUs (AMD EPYC), summing to 37 s.", "Together these used 45 vCPU-minutes."]}}